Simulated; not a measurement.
{"formula": "La5ScMg2", "space_group": "I4/mmm", "property": "magnetic moments under pressure", "method": {"name": "r²SCAN, from cells of slightly less and more volume with the shape and atoms relaxed, at 0 K", "program": "dft", "known_error": "In our tests of r²SCAN on three strongly magnetic metals, the net moment's fall with pressure was within 12% of the measured one in two of them, but three times too small in YFe₂, and in 29 crystals whose d ln m/d ln V was 1 or more, another meta-GGA found no magnetic order in half, and typically differed by a factor of two in the rest."}, "caution": "Some of these results are doubtful; see the notes after them.", "structure": {"cell": {"a": 8.191, "c": 7.817}, "sites": [["La", "2a", 0, 0, 0], ["La", "8f", 0.25, 0.25, 0.25], ["Sc", "2b", 0, 0, 0.5], ["Mg", "4c", 0, 0.5, 0]], "relaxed_in": "r²SCAN", "starting_structure": "a calculated one from the Alexandria database"}, "values": {"log_moment_slope_with_log_volume": 6.95, "hydrostatic_bulk_modulus_GPa": 31.5}, "ground_state": {"method": "r²SCAN", "program": "dft", "energy_above_hull_meV_per_atom": 94, "magnetic_order": "antiferromagnetic", "kind_of_order_is_decided_in_this_method": false}, "notes_on_the_results": {"notes": ["With 2% less and more volume (steps of 0.02 in ln V), and the shape and atoms relaxed, in the same magnetic order, the pressure changes by +0.65 and −0.61 GPa, which is a bulk modulus of 31.5 GPa. Each 1% of volume changes a by 0.33% and c by 0.33%.", "The integral of the spin density's size, which is 0.10 μB per atom, changes by −12.68% when squeezed and by +15.12% when stretched, so d ln m/d ln V is 6.95.", "Its elastic constants didn't settle whether the structure is mechanically stable, and these results are for it with its symmetry kept.", "The remaining notes are on the crystal's structure and ground state.", "The magnetic order is undecided, since the lowest states are too close to rank with confidence. Only some starts reach its moments, and DFT often gives such a metal moments that the real one lacks, so this one's may not be real."]}, "run_times": {"this_property": ["r²SCAN relaxation in a fixed cell, 7 runs (16 atoms, 180 k-points, spin-polarised, 1 step): 74 s to 2.7 min each on 16 vCPUs (Intel Xeon), summing to 14 min."]}}